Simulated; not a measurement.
{"material": "amorphous SiO₂/largely crystalline HfO₂ with an oxide layer of 50% Gd and 50% La", "family": "dipole layers between amorphous silica and largely crystalline hafnia", "design": {"dopant": "La", "codopant": "Gd", "share": 50}, "added_cations_1e14_per_cm2": {"Gd": 3.63, "La": 3.63}, "method": "Learned potentials made this structure. NEP89 quenched the two films, and PET-MAD relaxed them, and then, with every mass set to 25 u, melted the middle of the stack at 5000 K, held it at 3200 K for 4.5 ps, cooled it to 1400 K in 9 ps and then to 100 K, and relaxed it. r²SCAN in VASP at 420 eV (PAW, Γ point, dipole correction) then relaxed it for up to 12 steps, towards 0.12 eV/Å. Atoms tagged 0 stayed where the potentials put them, and those tagged 2 moved as one body. A threshold shift is the vacuum step of a blank, which is the same stack with a layer of HfO₂, less this stack's. The learned potential is poor for open 4f shells, so it melted Y in place of Gd, and only the DFT relaxation tells the two apart. There Gd is trivalent, with its 4f electrons held in the core, so their levels are left out of the gap. Our DFT code has no PAW file of Eu, Gd or Yb with 4f in the core, so VASP calculated these cells. The undoped ones are our DFT code's.", "check_against_measurements": "This method missed its check: for six elements, differences between mean shifts were 0.32 V off, where 0.25 was allowed and predicting no change gives 0.44. That supports a large change's direction, and not its size. The other quantities are unchecked. Measured with Gd alone, in other stacks: about −0.35 V from a cap of unknown dose, though +0.11 V without the gate's silicon overlayer (Caraveo-Frescas et al., Applied Physics Letters, 2012).", "limits": "There is no silicon channel, gate metal or fixed charge, and the layer was put at the interface by hand. The potentials have no explicit long-range electrostatics. PET-MAD's energies favour large dipoles more than r²SCAN's do, so it probably exaggerates differences between layers. The slab's free faces can set its gap. The melt's height is fixed by an assumed volume for each oxide, which the added thickness mostly repeats.", "note": "This is one small glass. Its step scatters from glass to glass by 0.6 to 1.2 V, depending on the layer, so only the mean of many is a prediction. A state's shares are of its weight inside VASP's PAW spheres, and another division would give other shares.", "zero_of_the_shifts": "The blank only adds HfO₂ to HfO₂, which should shift nothing, yet its vacuum step lies 0.26 ± 0.05 V from that of the stack with no layer, for an unknown cause. So the zero of these shifts is unsure by about that much, and those from the blank were mostly more negative than the measured ones.", "threshold_shift_of_all_cells_V": {"mean": -0.617, "standard_error": 0.077, "cells": 128, "mean_from_the_stack_with_no_layer": -0.352}, "r2SCAN": {"vacuum_step_hafnia_less_silica_eV": 0.472, "slab_gap_eV": 3.639, "highest_filled_state_shares": {"Si": 0.0, "O": 0.95, "Hf": 0.05, "Gd": 0.0, "La": 0.0}, "lowest_empty_state_shares": {"Si": 0.34, "O": 0.51, "Hf": 0.0, "Gd": 0.06, "La": 0.09}, "threshold_shift_V": -2.447, "largest_force_left_eV_per_angstrom": 0.208, "dopants": {"Gd": {"effective_coordination_number": 5.47, "oxygen_bond_angstrom": 2.301, "share_of_its_oxygens_on_Si": 0.29, "share_of_its_oxygens_on_Hf": 0.57}, "La": {"effective_coordination_number": 5.35, "oxygen_bond_angstrom": 2.418, "share_of_its_oxygens_on_Si": 0.32, "share_of_its_oxygens_on_Hf": 0.58}}, "Si_O_Si_bridges": 44, "oxygens_on_one_Si": 8, "O_O_bonds": 0}, "structure_from_the_learned_potentials": {"cell_angstrom": [10.5, 10.5, 30.0], "elements": "Si Si O O O Si O Si Si O O Si O O Si O O O O O O Si O O Si Si Si Si O O O Si O O O O Si O Si O O O O O Si O O O Si O O Si O Si O O Si O O O Si O Si O O O O O Si O Si O O O O Hf O Hf O Hf O O Hf O Hf Hf O O Hf O O O Hf O Hf O Hf O O O Hf O Hf O Hf Hf O Hf O O O O O O O O O O O O Hf O O O O Hf Hf O O Hf O O O Hf Hf Hf O Hf O O Hf O O O Gd O O O La O O La O La O O O La O Gd Gd O Gd O", "tags": "01101100010001111011011010111101100111011111110010010011101000001100010021211111222212222112121221111122111221211121212122121212122221222111221111111111111111111111", "positions_angstrom": [[5.265, 9.789, 6.485], [7.517, 5.794, 9.527], [8.401, 0.133, 10.964], [4.364, 3.748, 6.89], [8.548, 5.192, 10.639], [1.101, 4.974, 12.896], [2.082, 4.79, 7.541], [4.171, 7.804, 8.499], [0.012, 1.104, 7.212], [9.938, 9.148, 16.496], [4.382, 6.175, 8.218], [0.307, 8.926, 6.221], [2.952, 1.602, 7.695], [7.246, 1.305, 15.996], [8.8, 9.103, 11.353], [8.512, 1.875, 12.892], [6.694, 6.065, 12.96], [5.263, 8.869, 7.863], [9.278, 2.571, 10.408], [1.479, 1.042, 12.544], [6.665, 4.502, 9.011], [3.709, 8.6, 11.578], [1.784, 2.936, 9.441], [0.81, 10.486, 6.324], [0.701, 9.732, 15.69], [8.231, 9.89, 6.458], [0.862, 8.131, 12.926], [6.421, 7.266, 11.934], [0.632, 6.52, 13.08], [3.766, 2.241, 12.232], [0.596, 0.721, 8.71], [5.952, 5.217, 14.146], [2.261, 4.12, 17.174], [3.448, 6.298, 5.85], [4.139, 8.991, 5.559], [7.489, 8.477, 12.096], [2.892, 0.907, 11.849], [6.778, 2.424, 10.985], [2.056, 1.378, 9.028], [2.216, 8.169, 12.013], [9.218, 8.256, 10.049], [0.851, 4.14, 14.238], [6.523, 6.778, 10.378], [4.903, 4.128, 13.423], [9.746, 4.124, 10.46], [3.864, 10.116, 12.196], [1.498, 8.148, 5.43], [10.365, 4.466, 9.017], [8.244, 1.717, 11.31], [6.758, 9.815, 5.799], [2.825, 8.132, 7.64], [5.916, 3.369, 9.929], [8.307, 6.558, 8.31], [2.994, 7.885, 6.033], [3.932, 8.248, 10.029], [2.801, 0.661, 10.237], [3.939, 3.864, 12.151], [8.932, 0.849, 6.849], [10.089, 8.93, 12.318], [9.318, 9.075, 5.532], [3.603, 5.219, 7.11], [0.397, 2.699, 7.102], [4.455, 2.186, 7.497], [5.073, 0.924, 6.66], [4.773, 4.152, 10.79], [0.17, 4.217, 11.781], [5.297, 2.321, 8.896], [10.45, 8.149, 7.639], [1.056, 3.74, 8.21], [4.917, 7.801, 12.342], [9.045, 8.014, 8.469], [8.076, 9.159, 7.891], [2.183, 5.672, 24.51], [5.69, 1.809, 20.705], [9.178, 5.672, 24.507], [7.659, 4.199, 16.712], [7.548, 4.613, 18.855], [3.943, 6.057, 20.48], [0.092, 10.014, 18.864], [7.431, 0.655, 20.45], [9.172, 2.862, 24.566], [2.177, 0.421, 24.516], [0.43, 1.713, 24.144], [0.433, 0.46, 22.561], [9.246, 3.259, 19.305], [9.185, 9.55, 23.047], [9.183, 0.423, 24.518], [0.429, 3.186, 22.758], [3.93, 6.961, 24.143], [9.198, 7.096, 20.74], [5.798, 4.57, 20.897], [5.68, 8.111, 24.57], [7.454, 5.988, 20.441], [5.676, 0.421, 24.503], [9.17, 8.508, 19.24], [7.438, 0.454, 22.56], [2.181, 4.299, 23.039], [9.156, 4.556, 20.912], [2.101, 4.549, 20.864], [0.119, 0.747, 15.324], [5.702, 3.318, 19.27], [4.186, 9.967, 18.882], [9.176, 4.297, 23.041], [7.416, 5.708, 22.561], [0.461, 6.004, 20.438], [3.929, 0.714, 20.433], [9.214, 3.051, 17.125], [5.673, 4.301, 23.043], [2.183, 2.863, 24.567], [0.192, 7.23, 18.679], [2.18, 8.114, 24.569], [2.203, 7.065, 20.441], [2.164, 9.871, 20.834], [5.821, 9.747, 20.825], [7.435, 8.432, 22.758], [7.41, 2.056, 18.846], [5.676, 5.669, 24.521], [9.093, 9.741, 20.914], [3.918, 0.452, 22.555], [0.354, 4.631, 18.94], [5.681, 9.543, 23.04], [5.673, 2.862, 24.567], [4.245, 7.127, 18.64], [3.932, 8.428, 22.75], [7.472, 7.386, 18.864], [3.925, 1.712, 24.137], [2.154, 3.365, 19.092], [3.928, 3.176, 22.742], [0.441, 2.109, 18.874], [7.43, 6.961, 24.145], [0.433, 8.432, 22.748], [0.435, 5.709, 22.556], [7.423, 3.182, 22.748], [0.507, 0.702, 20.442], [0.433, 6.965, 24.139], [2.182, 9.549, 23.041], [3.935, 5.705, 22.559], [5.745, 8.491, 19.057], [2.256, 1.865, 20.558], [5.704, 7.102, 20.678], [7.426, 1.715, 24.139], [9.186, 8.111, 24.57], [3.972, 4.573, 19.132], [5.454, 8.981, 16.956], [0.08, 2.119, 13.721], [7.587, 9.975, 18.689], [2.144, 9.805, 16.425], [9.188, 1.786, 20.698], [0.461, 5.614, 16.647], [2.527, 6.978, 16.44], [1.156, 8.828, 14.34], [2.16, 8.606, 18.548], [5.14, 6.14, 15.161], [3.97, 8.598, 15.348], [4.699, 0.577, 15.157], [8.726, 5.737, 16.362], [5.674, 3.782, 17.195], [6.184, 1.822, 14.095], [4.081, 2.057, 18.715], [4.006, 5.412, 17.043], [5.371, 0.69, 17.179], [6.985, 4.107, 14.73], [9.034, 0.723, 17.13], [2.623, 4.789, 12.294]]}, "structure_after_r2SCAN": {"cell_angstrom": [10.5, 10.5, 30.0], "elements": "Si Si O O O Si O Si Si O O Si O O Si O O O O O O Si O O Si Si Si Si O O O Si O O O O Si O Si O O O O O Si O O O Si O O Si O Si O O Si O O O Si O Si O O O O O Si O Si O O O O Hf O Hf O Hf O O Hf O Hf Hf O O Hf O O O Hf O Hf O Hf O O O Hf O Hf O Hf Hf O Hf O O O O O O O O O O O O Hf O O O O Hf Hf O O Hf O O O Hf Hf Hf O Hf O O Hf O O O Gd O O O La O O La O La O O O La O Gd Gd O Gd O", "tags": "01101100010001111011011010111101100111011111110010010011101000001100010021211111222212222112121221111122111221211121212122121212122221222111221111111111111111111111", "positions_angstrom": [[5.265, 9.789, 6.485], [7.552, 5.765, 9.537], [8.56, 0.072, 10.995], [4.364, 3.748, 6.89], [8.58, 5.144, 10.643], [1.263, 4.901, 12.934], [2.082, 4.79, 7.541], [4.171, 7.804, 8.499], [0.012, 1.104, 7.212], [10.286, 8.917, 16.54], [4.382, 6.175, 8.218], [0.307, 8.926, 6.221], [2.952, 1.602, 7.695], [7.658, 1.022, 15.998], [8.932, 9.035, 11.396], [8.616, 1.781, 12.92], [6.822, 5.965, 12.937], [5.263, 8.869, 7.863], [9.441, 2.551, 10.492], [1.533, 0.992, 12.562], [6.665, 4.502, 9.011], [3.801, 8.535, 11.595], [1.8, 2.939, 9.425], [0.81, 10.486, 6.324], [1.051, 9.524, 15.763], [8.231, 9.89, 6.458], [1.022, 8.034, 12.962], [6.533, 7.209, 11.966], [0.818, 6.439, 13.2], [3.854, 2.159, 12.246], [0.596, 0.721, 8.71], [6.226, 5.058, 14.167], [2.604, 3.791, 17.214], [3.448, 6.298, 5.85], [4.139, 8.991, 5.559], [7.62, 8.407, 12.14], [2.945, 0.862, 11.853], [6.928, 2.336, 10.891], [2.056, 1.378, 9.028], [2.315, 8.052, 11.967], [9.288, 8.233, 10.041], [0.981, 4.017, 14.241], [6.595, 6.775, 10.394], [5.144, 3.962, 13.49], [9.831, 4.128, 10.499], [3.907, 10.06, 12.16], [1.498, 8.148, 5.43], [10.365, 4.466, 9.017], [8.379, 1.662, 11.328], [6.758, 9.815, 5.799], [2.825, 8.132, 7.64], [6.0, 3.316, 9.938], [8.307, 6.558, 8.31], [2.994, 7.885, 6.033], [4.009, 8.212, 10.034], [2.809, 0.662, 10.23], [4.116, 3.763, 12.25], [8.932, 0.849, 6.849], [10.223, 8.802, 12.35], [9.318, 9.075, 5.532], [3.603, 5.219, 7.11], [0.397, 2.699, 7.102], [4.455, 2.186, 7.497], [5.073, 0.924, 6.66], [4.912, 4.082, 10.872], [0.345, 4.326, 11.719], [5.297, 2.321, 8.896], [10.45, 8.149, 7.639], [1.056, 3.74, 8.21], [5.031, 7.766, 12.365], [9.045, 8.014, 8.469], [8.076, 9.159, 7.891], [2.568, 5.313, 24.533], [6.068, 1.46, 20.706], [9.563, 5.313, 24.53], [8.017, 4.022, 16.764], [7.922, 4.308, 18.888], [4.303, 5.68, 20.529], [0.462, 9.658, 18.938], [7.804, 0.322, 20.498], [9.556, 2.504, 24.589], [2.562, 0.062, 24.539], [0.814, 1.354, 24.167], [0.818, 0.101, 22.584], [9.608, 2.96, 19.344], [9.57, 9.192, 23.07], [9.568, 0.064, 24.541], [0.814, 2.827, 22.781], [4.315, 6.603, 24.166], [9.571, 6.752, 20.78], [6.18, 4.211, 20.913], [6.065, 7.753, 24.593], [7.819, 5.654, 20.502], [6.061, 0.062, 24.526], [9.528, 8.167, 19.294], [7.823, 0.096, 22.583], [2.566, 3.94, 23.062], [9.527, 4.214, 20.944], [2.478, 4.194, 20.894], [0.504, 0.565, 15.465], [6.062, 2.975, 19.289], [4.568, 9.607, 18.96], [9.561, 3.938, 23.064], [7.801, 5.349, 22.583], [0.83, 5.667, 20.494], [4.289, 0.376, 20.475], [9.579, 2.88, 17.099], [6.058, 3.942, 23.066], [2.568, 2.505, 24.59], [0.544, 6.896, 18.73], [2.565, 7.755, 24.591], [2.569, 6.701, 20.494], [2.544, 9.546, 20.868], [6.213, 9.397, 20.875], [7.82, 8.073, 22.781], [7.811, 1.74, 18.868], [6.06, 5.311, 24.544], [9.45, 9.401, 20.948], [4.303, 0.094, 22.578], [0.732, 4.291, 19.0], [6.066, 9.184, 23.062], [6.058, 2.503, 24.59], [4.597, 6.77, 18.727], [4.316, 8.069, 22.773], [7.828, 7.065, 18.954], [4.31, 1.353, 24.159], [2.506, 3.029, 19.112], [4.312, 2.817, 22.765], [0.755, 1.761, 18.863], [7.814, 6.602, 24.167], [0.818, 8.073, 22.771], [0.82, 5.35, 22.578], [7.808, 2.823, 22.771], [0.871, 0.366, 20.478], [0.818, 6.606, 24.161], [2.567, 9.191, 23.064], [4.32, 5.346, 22.582], [6.095, 8.126, 19.151], [2.608, 1.52, 20.532], [6.062, 6.74, 20.742], [7.811, 1.356, 24.162], [9.57, 7.753, 24.593], [4.327, 4.202, 19.173], [5.787, 8.586, 17.028], [0.185, 1.974, 13.919], [7.927, 9.659, 18.73], [2.494, 9.519, 16.492], [9.56, 1.452, 20.707], [0.792, 5.343, 16.729], [2.831, 6.698, 16.504], [1.431, 8.752, 14.329], [2.528, 8.262, 18.624], [5.446, 5.973, 15.212], [4.299, 8.307, 15.395], [5.089, 0.213, 15.241], [9.054, 5.567, 16.43], [6.051, 3.478, 17.214], [6.443, 1.643, 14.266], [4.474, 1.703, 18.745], [4.338, 5.117, 17.082], [5.824, 0.294, 17.289], [7.305, 4.001, 14.756], [9.447, 0.489, 17.272], [2.819, 4.714, 12.421]]}, "run_times": ["melt and quench of 2 cells with the learned potential PET-MAD, 64 runs (164 atoms): 2,233 to 5,214 s each on 4 vCPUs (AMD EPYC, Intel Xeon).", "r²SCAN relaxation in VASP, 128 runs (164 atoms): 1,324 to 6,794 s each on 16 vCPUs (AMD EPYC, Intel Xeon).", "HSE06 single point in VASP, 4 runs (164 atoms): 1,535 to 2,508 s each on 16 vCPUs (AMD EPYC)."]}